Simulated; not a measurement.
{"formula": "C7H6CuN5", "space_group": "P2_1", "property": "band gap", "method": {"name": "HSE06, without phonons or spin–orbit coupling, but for the values that name the coupling", "program": "dft", "known_error": "In our tests on 80 compounds of Cu or Ag, HSE06 missed the measured gap by 0.35 eV on average, and was usually too narrow."}, "notes": ["HSE06's band edges were sought on its k-mesh, at points where the ground state's bands lie at or near their edges, and where its own levels pointed to a narrower gap. So a place that symmetry doesn't fix is usually taken from those bands, and is only rough.", "Coordinates of k are in the reciprocal axes of the conventional cell."], "values": {"band_gap_eV": 3.19, "gap_type": "indirect, but nearly direct", "valence_top_at": "near k = (0.08, 0.39, 0.08)", "conduction_bottom_at": "near k = (0.5, 0.4, −0.5)", "least_direct_gap_eV": 3.21, "least_direct_gap_at": "near k = (0.5, 0.4, −0.5)", "band_gap_with_spin_orbit_eV": 3.17}, "structure": {"cell": {"a": 8.16, "b": 5.652, "c": 9.114, "beta": 113.54}, "sites": [["Cu", "2a", 0.0972, -0.0012, 0.1234], ["C", "2a", 0.1362, 0.3937, 0.3583], ["C", "2a", 0.2096, 0.2421, 0.5048], ["C", "2a", 0.2668, 0.5325, 0.7291], ["C", "2a", 0.3336, 0.3814, 0.6456], ["C", "2a", 0.3837, 0.6749, 0.8492], ["C", "2a", 0.4349, 0.1603, 0.116], ["C", "2a", 0.4825, 0.8738, 0.3086], ["N", "2a", 0.0161, 0.5008, 0.1136], ["N", "2a", 0.0572, 0.6921, 0.2048], ["N", "2a", 0.0653, 0.3092, 0.2084], ["N", "2a", 0.1324, 0.6296, 0.3592], ["N", "2a", 0.3679, 0.0089, 0.1914], ["H", "2a", 0.0984, 0.1742, 0.5311], ["H", "2a", 0.1248, 0.5375, 0.7011], ["H", "2a", 0.2759, 0.0885, 0.4801], ["H", "2a", 0.3348, 0.7943, 0.9156], ["H", "2a", 0.3379, 0.2691, 0.0237], ["H", "2a", 0.4229, 0.756, 0.3679]], "relaxed_in": "r²SCAN+rVV10", "starting_structure": "a measured one from the Crystallography Open Database"}, "ground_state": {"method": "r²SCAN+rVV10", "program": "dft", "energy_above_hull_meV_per_atom": 249, "band_gap_eV": 1.95, "magnetic_order": "none"}, "notes_on_the_results": {"notes": ["The gap with spin–orbit coupling is HSE06's, less the 0.02 eV that the coupling takes from the gap in r²SCAN on this structure."]}, "run_times": {"this_property": ["HSE06 single point with band energies (38 atoms, 24 k-points, bands at 6 k-points): 64 s on 16 vCPUs (AMD EPYC).", "r²SCAN single point (38 atoms, 24 k-points): 21 s on 4 vCPUs (AMD EPYC).", "r²SCAN single point (38 atoms, 96 k-points): 19 s on 16 vCPUs (AMD EPYC).", "r²SCAN single point with band energies, 3 runs (38 atoms, 24 k-points): from 9 s (bands at 10 k-points) to 24 s (bands at 72 k-points) on 16 vCPUs (AMD EPYC), summing to 53 s.", "r²SCAN+SOC single point with band energies (38 atoms, 24 k-points, with a search for the band edges over many further k-points): 1.9 min on 16 vCPUs (AMD EPYC).", "Together these used 68 vCPU-minutes.", "Of these, the runs added for a study of the band edges with spin–orbit coupling (methods run: r²SCAN, r²SCAN+SOC) used 50 vCPU-minutes.", "A calculation may also rest on runs that weren't added for it."]}}